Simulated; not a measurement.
{"formula": "Sc5In", "space_group": "Amm2", "property": "electric field gradients and quadrupole couplings", "method": {"name": "r²SCAN", "program": "dft", "known_error": "In our tests on 74 crystals, none a known magnet or with a U, 83 quadrupole couplings lay typically 10% from the measured ones, but small ones can be far off, and in four salts with nearly degenerate d orbitals Fe's Mössbauer splittings were mostly 1.6 to 3 times too large."}, "notes": ["The gradients are for atoms at rest. Vzz is the tensor's principal value of largest size. A coupling is the size of eQVzz/h, for the isotope's tabulated quadrupole moment Q (Stone, IAEA, INDC(NDS)-0833, 2021). A site's number counts its element's sites in the structure's order.", "Spin–orbit coupling is left out, which can move the gradients at and beside In. In our tests it moved some heavy elements' by next to nothing, and Bi's in Bi₂Se₃ by over half.", "The gradients are those of the magnetic state, whose order, uneven filling of the orbitals or slight distortion can give a site a gradient or an asymmetry that the structure's symmetry forbids. Where it makes a site's atoms differ, the largest is given. An NQR line leaves out the hyperfine field of that order, which would split it."], "caution": "The crystal's structure or ground state is in some doubt; see the notes after the results.", "structure": {"cell": {"a": 5.108, "b": 3.359, "c": 16.843}, "sites": [["Sc", "2a", 0, 0, 0], ["Sc", "2a", 0, 0, 0.3214], ["Sc", "2a", 0, 0, 0.6597], ["Sc", "2b", 0.5, 0, 0.2095], ["Sc", "2b", 0.5, 0, 0.8766], ["In", "2b", 0.5, 0, 0.547]], "relaxed_in": "r²SCAN", "starting_structure": "a calculated one from the Alexandria database"}, "values": {"sites": {"Sc1": {"Vzz_1e21_V_per_m2": 1.33, "asymmetry": 0.41, "isotope": "45Sc", "quadrupole_coupling_size_MHz": 7.05, "highest_NQR_line_MHz": 1.48}, "Sc2": {"Vzz_1e21_V_per_m2": 1.72, "asymmetry": 0.3, "isotope": "45Sc", "quadrupole_coupling_size_MHz": 9.15, "highest_NQR_line_MHz": 1.94}, "Sc3": {"Vzz_1e21_V_per_m2": 1.09, "asymmetry": 0.69, "isotope": "45Sc", "quadrupole_coupling_size_MHz": 5.82, "highest_NQR_line_MHz": 1.18}, "Sc4": {"Vzz_1e21_V_per_m2": 1.1, "asymmetry": 0.33, "isotope": "45Sc", "quadrupole_coupling_size_MHz": 5.88, "highest_NQR_line_MHz": 1.25}, "Sc5": {"Vzz_1e21_V_per_m2": 2.25, "asymmetry": 0.09, "isotope": "45Sc", "quadrupole_coupling_size_MHz": 12.0, "highest_NQR_line_MHz": 2.57}, "In": {"Vzz_1e21_V_per_m2": 14.0, "asymmetry": 0.12, "Vzz_axis": "along b (towards a neighbouring In)", "isotope": "115In", "quadrupole_coupling_size_MHz": 261, "highest_NQR_line_MHz": 43.4}}}, "ground_state": {"method": "r²SCAN", "program": "dft", "energy_above_hull_meV_per_atom": 90, "magnetic_order": "antiferromagnetic", "kind_of_order_is_decided_in_this_method": false}, "notes_on_the_results": {"notes": ["By Löwdin's projections, In's p orbital along the axis of Vzz holds 0.74 electrons, and the two across it 1.06 each on average. These counts move charge from anions to cations, so they compare only between sites with like neighbours, and to about 0.03 electron. In our tests such counts followed large changes of a gradient, but not always those of about 10%.", "At Sc1, Sc2, Sc3, Sc4 and Sc5, a coarser mesh of k-points may change the gradient by up to a quarter, or by 0.04 × 10²¹ V/m² where it is small.", "The remaining notes are on the crystal's structure and ground state.", "Another structure of this formula, one from Alexandria in space group Cmmm, lies 40 meV per atom below the crystal.", "The magnetic order is undecided, since the lowest states are too close to rank with confidence. DFT often gives a metal weak moments that the real one lacks, so this one's may not be real."]}, "run_times": {"this_property": ["r²SCAN single point with electric field gradients, 2 runs (12 atoms, spin-polarised): 1.8 min (308 k-points) and 4.0 min (660 k-points) on 16 vCPUs (Intel Xeon).", "r²SCAN single point (12 atoms, 432 k-points, spin-polarised): 90 s on 16 vCPUs (AMD EPYC).", "Together these used 1.9 vCPU-hours."]}}